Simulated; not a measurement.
{"formula": "Ba3Sr6Ag", "space_group": "P2_1/m", "property": "Bader charges", "method": {"name": "r²SCAN, with Bader's analysis of the density", "program": "our DFT code", "known_error": "In our tests on over 100 crystals, our DFT code's and VASP's mean charges of an element differed by 0.01 e in the median, and by about 0.3 e at most, in perchlorates, where our DFT code's match a calculation with all the electrons."}, "notes": ["Sites are numbered by element in the order of the structure's list, and are given only where an element's atoms differ by 0.05 e or more.", "A Bader charge is not an oxidation state: in a salt it's usually smaller, and in an alloy it also counts how the atoms share the space.", "Our own script averages the atoms' charges, and gives any maximum of the density on a bond between two like atoms of a non-metal or metalloid to those atoms.", "Electrons between the atoms, as in an electride, count as an atom's unless the density has a maximum there."], "caution": "The crystal's structure or ground state is in some doubt; see the notes after the results.", "structure": {"cell": {"a": 14.684, "b": 4.309, "c": 18.495, "beta": 111.86}, "sites": [["Ba", "2e", 0.0215, 0.25, 0.1731], ["Ba", "2e", 0.5644, 0.25, 0.9232], ["Ba", "2e", 0.6243, 0.25, 0.4956], ["Sr", "2e", 0.1385, 0.25, 0.5752], ["Sr", "2e", 0.2309, 0.25, 0.8512], ["Sr", "2e", 0.3338, 0.25, 0.2731], ["Sr", "2e", 0.6321, 0.25, 0.2727], ["Sr", "2e", 0.8498, 0.25, 0.9546], ["Sr", "2e", 0.9118, 0.25, 0.6338], ["Ag", "2e", 0.8919, 0.25, 0.2968]], "relaxed_in": "r²SCAN", "starting_structure": "a calculated one from the Alexandria database"}, "values": {"mean_charges_e": {"Ba": 0.06, "Sr": 0.32, "Ag": -2.0}, "charges_of_unlike_sites_e": {"Ba1": 0.08, "Ba2": 0.2, "Ba3": -0.1, "Sr1": 0.72, "Sr2": 0.84, "Sr3": 0.34, "Sr4": 0.01, "Sr5": -0.36, "Sr6": 0.37}, "mean_basin_volumes_Å3": {"Ba": 61.1, "Sr": 50.5, "Ag": 54.3}, "electrons_outside_the_atoms_per_formula_unit": 0.11}, "ground_state": {"method": "r²SCAN", "program": "our DFT code", "energy_above_hull_meV_per_atom": 69, "magnetic_order": "antiferromagnetic"}, "notes_on_the_results": {"notes": ["The density has maxima away from the nuclei, whose 0.11 electrons per formula unit belong to no atom.", "The remaining notes are on the crystal's structure and ground state.", "DFT often gives a metal weak moments that the real one lacks, so this one's may not be real."]}, "run_times": {"this_property": ["Our DFT code, r²SCAN single point with Bader charges, with its SCF unconverged (40 atoms, 56 k-points, spin-polarised): 49 min on 16 vCPUs (Intel Xeon).", "Our DFT code, r²SCAN single point with Bader charges (40 atoms, 56 k-points, spin-polarised): 56 min on 32 vCPUs (Intel Xeon).", "Together these used 43 vCPU-hours."]}}